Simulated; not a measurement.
{"material": "amorphous Hf₆₀Ba₂₁La₁₉ oxide", "family": "optical oxide films and glasses", "design": {"base": "Hf", "second": "Ba", "second_percent": 21, "third": "La", "third_percent": 19, "fourth": null, "fourth_percent": 0}, "nominal_atomic_percent": {"Ba": 7.79, "Hf": 22.26, "La": 7.05, "O": 62.89}, "method": "One cell of this glass, which learned potentials quenched from the melt and DFT then relaxed. One cell's values scatter about the glass's. Springs kept the hot anions from pairing. So fast a quench leaves more disorder than a real glass has, and the composition may really crystallise or unmix. VASP then calculated the cells in r²SCAN+rVV10 at one k-point, without spin. A cell counts as relaxed if no force is over 0.15 eV/Å. A learned potential proposes how the ions follow a strain or a field, and directions in which it slides are pinned. That can leave one cell's modulus a fifth too high. The moduli are Voigt's averages, an upper bound. Neighbours are counted within 1.32 times the cation's usual distance to its three nearest anions, and their means are over the cations. The mean bond length averages each kind of bond's median. The formation energy is from the elements' crystals and molecules, whose runs had their own cutoff and k-meshes, with no correction. The electrons' responses are plain r²SCAN's. The spectrum is of independent electrons on a finer mesh, with the empty bands raised by HSE06's shift. Tauc's line is fitted where α is 30,000 to 200,000 per cm, and no gap is given where it ends well below the cells' lowest transitions. The index is at 633 nm, from ε∞ in a finite field, with that spectrum's dispersion.", "check_against_measurements": {"summary": "Against measurements on dense films and bulk glasses of oxides and oxynitrides, this method's mean error, and its root-mean-square error in a change, were: density 1% low and 5% (45 cases); Young's modulus 18% low and 21% (29 cases); index 1% high and 3% (34 cases); dielectric constant κ 3% low and 37% (76 cases); Tauc gap 13% low and 23% (31 cases, and 1 with no value). Over amorphous materials of all sorts, they were 1% high and 2% for 50 bond lengths, and 1% high and 13% for 53 coordination numbers. No formation energy or thermal conductivity was compared.", "properties": {"density": {"bar": "met", "least_change_taken_as_resolved": "12%"}, "Young's modulus": {"bar": "missed, with an error in a change of 21% (23% among films), against a bar of 11% and 64% for predicting no change", "least_change_taken_as_resolved": "26%"}, "refractive index": {"bar": "missed, with an error in a change of 4.1% among films, against a bar of 3.5% and 19% for predicting no change", "least_change_taken_as_resolved": "7%"}, "dielectric constant κ": {"bar": "missed, with an error in a change of 37% (45% among films), against a bar of 15% and 90% for predicting no change", "least_change_taken_as_resolved": "57%"}, "Tauc gap": {"bar": "missed, with an error in a change of 23%, against a bar of 9% and 39% for predicting no change", "least_change_taken_as_resolved": "26%"}, "mean bond length": {"bar": "missed, with an error in a change of 2.7% among films, against a bar of 2% and 22% for predicting no change", "least_change_taken_as_resolved": "4%"}, "mean coordination number": {"bar": "missed, with an error in a change of 13% (15% among films), against a bar of 10% and 69% for predicting no change", "least_change_taken_as_resolved": "17%"}}}, "atoms_in_the_cell": {"Ba": 8, "Hf": 22, "La": 6, "O": 61}, "density_g_per_cm3": 7.408, "youngs_modulus_gpa": 79.062, "mean_coordination": 6.111, "mean_bond_length_angstrom": 2.319, "formation_energy_ev_per_atom": -3.634, "static_dielectric_constant": 17.72, "refractive_index": 1.964, "tauc_gap_ev": 5.313, "bulk_modulus_gpa": 75.477, "shear_modulus_gpa": 29.826, "electronic_dielectric_constant": 3.753, "hse06_gap_between_levels_at_gamma_ev": 4.903, "failures": [], "structure_from_the_learned_potential": {"cubic_cell_side_angstrom": 11.55, "positions_angstrom": {"Ba": [[10.942, 9.561, 1.592], [1.617, 3.204, 0.691], [3.25, 6.818, 10.833], [0.604, 10.643, 6.462], [1.039, 3.12, 8.841], [1.264, 9.847, 10.103], [5.082, 10.887, 9.097], [1.211, 6.945, 3.552]], "Hf": [[11.013, 4.109, 5.891], [7.525, 1.581, 1.376], [8.234, 2.599, 6.373], [10.103, 1.468, 3.398], [11.353, 6.282, 11.473], [5.195, 1.038, 5.877], [6.203, 4.507, 0.319], [0.546, 7.021, 7.643], [3.632, 7.701, 6.87], [9.774, 3.498, 0.278], [9.821, 7.784, 5.373], [7.847, 7.432, 0.61], [9.623, 8.543, 9.091], [3.638, 9.95, 4.133], [5.228, 3.537, 8.309], [6.519, 7.572, 9.31], [7.983, 10.626, 11.175], [8.065, 10.544, 7.178], [5.01, 6.696, 3.262], [3.14, 4.351, 5.959], [4.679, 3.654, 3.193], [6.666, 5.94, 5.917]], "La": [[8.971, 5.09, 8.498], [4.936, 9.727, 1.105], [1.925, 1.362, 3.869], [7.6, 9.682, 3.564], [8.705, 4.992, 3.399], [9.997, 0.828, 9.227]], "O": [[8.81, 9.581, 5.568], [1.077, 7.604, 0.771], [10.061, 10.125, 7.947], [9.803, 7.282, 0.881], [11.068, 4.741, 1.309], [7.692, 8.824, 8.225], [6.183, 10.924, 6.5], [4.806, 8.15, 8.445], [8.252, 9.412, 1.322], [1.292, 3.452, 5.505], [5.074, 4.828, 6.655], [10.079, 3.092, 7.445], [7.988, 7.075, 4.764], [11.361, 7.546, 9.582], [0.032, 5.114, 7.559], [3.658, 8.157, 2.985], [2.322, 10.722, 2.963], [8.92, 0.801, 0.117], [7.695, 11.253, 9.253], [1.384, 5.224, 10.667], [4.744, 5.264, 1.702], [6.776, 1.993, 5.146], [9.726, 2.93, 4.745], [0.242, 8.085, 6.01], [3.497, 0.117, 5.297], [2.148, 8.081, 8.315], [5.428, 10.467, 3.429], [2.342, 6.195, 6.469], [7.733, 3.175, 11.395], [3.221, 3.662, 7.846], [6.243, 5.089, 4.016], [0.622, 0.417, 8.784], [9.941, 4.976, 10.503], [9.871, 9.922, 10.613], [3.526, 5.233, 4.034], [6.912, 6.153, 7.945], [8.297, 4.689, 5.97], [8.861, 0.805, 6.952], [0.13, 1.845, 2.298], [5.078, 3.931, 10.244], [8.427, 7.229, 10.137], [7.239, 3.245, 8.013], [6.546, 9.062, 10.881], [6.337, 7.797, 2.197], [4.963, 1.61, 7.751], [3.236, 2.613, 2.415], [6.374, 0.063, 0.578], [11.335, 0.476, 4.572], [7.746, 5.506, 1.309], [5.139, 7.315, 5.343], [10.41, 8.375, 3.619], [4.102, 2.748, 4.988], [2.897, 9.106, 5.795], [9.008, 2.894, 2.157], [9.878, 7.191, 7.478], [6.064, 2.961, 1.854], [11.009, 2.399, 10.811], [6.09, 6.408, 10.98], [3.564, 9.786, 10.972], [8.452, 0.376, 2.865], [10.635, 5.739, 4.79]]}}, "structure_relaxed_by_dft": {"cubic_cell_side_angstrom": 11.528, "positions_angstrom": {"Ba": [[10.916, 9.578, 1.6], [1.638, 3.18, 0.655], [3.262, 6.83, 10.862], [0.621, 10.623, 6.456], [1.024, 3.158, 8.838], [1.249, 9.829, 10.102], [5.067, 10.849, 9.07], [1.212, 6.927, 3.525]], "Hf": [[10.982, 4.094, 5.873], [7.512, 1.582, 1.369], [8.212, 2.594, 6.35], [10.083, 1.467, 3.384], [11.333, 6.276, 11.454], [5.181, 1.016, 5.839], [6.187, 4.495, 0.328], [0.548, 7.008, 7.639], [3.621, 7.679, 6.863], [9.766, 3.489, 0.292], [9.812, 7.762, 5.367], [7.824, 7.42, 0.603], [9.595, 8.524, 9.075], [3.611, 9.943, 4.122], [5.228, 3.524, 8.282], [6.503, 7.545, 9.29], [7.971, 10.615, 11.153], [8.046, 10.518, 7.163], [4.987, 6.681, 3.266], [3.133, 4.325, 5.949], [4.678, 3.646, 3.196], [6.659, 5.928, 5.904]], "La": [[8.964, 5.078, 8.481], [4.942, 9.723, 1.115], [1.916, 1.377, 3.868], [7.592, 9.636, 3.567], [8.696, 4.994, 3.386], [9.987, 0.83, 9.183]], "O": [[8.799, 9.551, 5.561], [1.077, 7.585, 0.798], [10.048, 10.11, 7.936], [9.783, 7.275, 0.876], [11.066, 4.735, 1.319], [7.668, 8.798, 8.207], [6.172, 10.881, 6.463], [4.789, 8.119, 8.441], [8.226, 9.395, 1.314], [1.283, 3.447, 5.477], [5.068, 4.802, 6.633], [10.054, 3.067, 7.432], [7.965, 7.073, 4.75], [11.334, 7.528, 9.582], [11.52, 5.108, 7.537], [3.653, 8.151, 2.959], [2.302, 10.714, 2.942], [8.909, 0.815, 0.103], [7.686, 11.218, 9.223], [1.395, 5.236, 10.632], [4.719, 5.251, 1.704], [6.749, 2.012, 5.113], [9.694, 2.93, 4.735], [0.252, 8.064, 5.998], [3.452, 0.113, 5.299], [2.135, 8.104, 8.294], [5.411, 10.477, 3.453], [2.335, 6.164, 6.509], [7.719, 3.17, 11.378], [3.217, 3.619, 7.823], [6.231, 5.073, 4.016], [0.65, 0.426, 8.774], [9.939, 4.958, 10.486], [9.848, 9.905, 10.597], [3.509, 5.23, 4.034], [6.88, 6.115, 7.938], [8.299, 4.693, 5.971], [8.826, 0.802, 6.928], [0.124, 1.838, 2.27], [5.077, 3.927, 10.221], [8.414, 7.194, 10.109], [7.238, 3.241, 7.995], [6.542, 9.039, 10.854], [6.325, 7.772, 2.19], [4.977, 1.595, 7.71], [3.238, 2.604, 2.396], [6.361, 0.074, 0.573], [11.312, 0.506, 4.582], [7.742, 5.485, 1.296], [5.125, 7.299, 5.337], [10.382, 8.37, 3.608], [4.08, 2.728, 4.973], [2.881, 9.068, 5.768], [8.99, 2.889, 2.166], [9.861, 7.19, 7.464], [6.056, 2.954, 1.859], [10.998, 2.394, 10.788], [6.081, 6.395, 10.97], [3.565, 9.782, 10.964], [8.452, 0.356, 2.848], [10.611, 5.733, 4.774]]}}, "run_times": ["melt and quench on the learned potential PET-MAD-S 1.6 (with VASP's single points, to correct its pressure), 6 runs (97 to 102 atoms): 7,905 to 15,124 s each on 4 vCPUs (AMD EPYC).", "r²SCAN+rVV10 relaxation in VASP, 6 runs (97 to 102 atoms): 561 to 1,991 s each on 16 vCPUs (AMD EPYC, Intel Xeon).", "r²SCAN response to a field in VASP, 4 runs (97 to 102 atoms): 2,938 to 3,536 s each on 16 vCPUs (AMD EPYC, Intel Xeon).", "r²SCAN+rVV10 force constants in VASP, 4 runs (97 to 102 atoms): 623 to 1,901 s each on 16 vCPUs (AMD EPYC, Intel Xeon).", "r²SCAN+rVV10 elastic constants in VASP, 6 runs (97 to 102 atoms): 1,389 to 4,612 s each on 16 vCPUs (AMD EPYC, Intel Xeon).", "HSE06 levels in VASP, 4 runs (97 to 102 atoms): 349 to 463 s each on 16 vCPUs (AMD EPYC, Intel Xeon).", "r²SCAN optical spectrum in VASP, 4 runs (97 to 102 atoms): 898 to 2,096 s each on 16 vCPUs (AMD EPYC, Intel Xeon)."]}